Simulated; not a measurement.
{"formula": "MnSn2", "space_group": "I4/mcm", "property": "surface energy and work function", "of": {"face": "(1 0 0)", "terminations": ["0.25 Sn (out of Sn), with Mn at 1.09 Å, Sn at 2.21 Å, Sn at 3.34 Å, Mn at 4.46 Å, Sn at 5.57 Å and Sn at 6.71 Å beneath it as cut", "0.75 Sn (out of Sn), with Sn at 1.13 Å beneath it as cut"]}, "method": {"name": "r²SCAN on a slab", "program": "dft", "known_error": "In our r²SCAN tests on four faces of Fe and Ni, work functions were 0.25 to 1.0 eV too low, and Fe's mean surface energy matched measurement; other magnets' are untested."}, "notes": ["The slab was started in the crystal's magnetic order, and no other was tried at the face.", "The surface stress is rough: in our test on one face of a metal, it went from 0.8 to 1.9 N/m with the mesh and the thickness.", "The moments are sizes, for each element's outermost atoms, however deep those lie. Each is within a sphere whose radius is about 0.4 of its atom's shortest bond, so a change in that bond at the face changes the value by that alone.", "The cut shares one plane's atoms unevenly between the two sides, and a face that ends in a whole plane can have very different values.", "The cut breaks 30.6 Sn–Sn (3.09 to 3.57 Å) and 21.3 Mn–Sn (2.87 to 2.88 Å) bonds per nm², for the two new faces together.", "The slab's two sides differ, so its energy and stress are their means, and any pair of numbers is in the order of the terminations.", "The slab is bare and stoichiometric. A learned potential (PET-OMat) chose its cut and starting positions, from which r²SCAN relaxed it, with its middle held. A reconstruction may have been missed, and no other thickness was tried.", "The values leave out spin–orbit coupling.", "The remaining notes are on the crystal's structure and ground state.", "r²SCAN puts grey tin, the reference for Sn, about 0.1 eV per atom too far below white tin, the metal (against the real difference in Mehl et al., arXiv:2010.07168). So a metal's formation energy can be about 0.1 eV too high for each Sn atom, as our fit to measured intermetallics also finds, with a wide scatter. That changes its energy above the hull only where elemental Sn is a competing phase.", "r²SCAN can give a metal moments that are too large, or that the real one lacks, and can choose the wrong order.", "r²SCAN's large moments on Mn made several metals' volumes over 5% too large in our tests."], "caution": "The crystal's structure or ground state is in some doubt; see the notes after the results.", "values": {"mean_surface_energy_J_per_m2": 0.91, "work_function_eV": [4.07, 4.17], "mean_tensile_surface_stress_averaged_over_directions_N_per_m": 0.0, "outer_atoms_move_out_from_slab_middle_A": [{"Sn": -0.16}, {"Sn": {"least": -0.27, "greatest": -0.14}}], "moment_within_spheres_of_topmost_atoms_μB": [{"Mn": 4.04}, {"Mn": 3.66}], "their_moment_within_spheres_in_the_crystal_μB": [{"Mn": 3.58}, {"Mn": 3.58}]}, "structure": {"cell": {"a": 6.734, "c": 5.577}, "sites": [["Mn", "4a", 0, 0, 0.25], ["Sn", "8h", 0.1656, 0.6656, 0]], "relaxed_in": "r²SCAN", "starting_structure": "a measured one from the Crystallography Open Database", "slab": {"atoms": 48, "thickness_A": 13.5, "surface_cell": {"a": 6.73, "b": 11.15, "gamma": 90.0}}}, "ground_state": {"method": "r²SCAN", "program": "dft", "energy_above_hull_meV_per_atom": 49, "magnetic_order": "antiferromagnetic"}, "notes_on_the_results": {"notes": ["Another cut of this face gives 0.9 J/m², as the mean of its two sides.", "Another cut of this face gives 0.93 J/m².", "The remaining notes are on the crystal's structure and ground state.", "Its volume ends 6% larger than in the measured structure from which it began, which is beyond the usual error.", "In its magnetic order, a distortion shifts atoms by up to 0.03 Å, which is averaged out in the structure that is given."]}, "run_times": {"this_property": ["The learned potential PET-OMat, first guess at the structure, which DFT may not use (24 atoms): 9 s on 4 vCPUs (Intel Xeon).", "The learned potential PET-OMat, screening and relaxations of candidate slabs, 3 runs (at most 96 atoms): from 40 s (1 face) to 93 s (6 faces) on 16 vCPUs (Intel Xeon), summing to 2.9 min.", "r²SCAN relaxation in a fixed cell, 4 runs (spin-polarised, cell with vacuum): from 22 min (48 atoms, 24 k-points, 6 steps) to 4.2 h (72 atoms, 16 k-points, 5 steps) on 16 vCPUs (AMD EPYC), summing to 6.5 h.", "r²SCAN relaxation in a fixed cell (72 atoms, 18 k-points, spin-polarised, cell with vacuum, 6 steps): 23 min on 32 vCPUs (AMD EPYC).", "r²SCAN single point, 2 runs (72 atoms, spin-polarised, cell with vacuum): 19 min (30 k-points) and 47 min (36 k-points) on 32 vCPUs.", "r²SCAN single point, 6 runs (spin-polarised): from 1.7 min (24 atoms, 450 k-points) to 19 min (48 atoms, 45 k-points, cell with vacuum) on 16 vCPUs (AMD EPYC), summing to 56 min.", "Together these used 166 vCPU-hours.", "These runs were for 5 cuts of its faces together."]}}